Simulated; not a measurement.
{"formula": "Ti4MoFe3", "space_group": "P4/mmm", "property": "Mössbauer parameters", "of": {"nucleus": "57Fe"}, "method": {"name": "r²SCAN", "program": "dft", "known_error": "In our tests its isomer shifts missed 37 measured ones by 0.07 mm/s on average, and its splittings were typically a quarter off, but far more in FeSi, FeP and FeSe and where d orbitals are nearly degenerate."}, "notes": ["The parameters are for atoms at rest. Velocities are for the γ ray of 14.41 keV. The splitting has the sign of eQVzz, for the excited level's tabulated quadrupole moment Q of +160 mb (Stone, IAEA, INDC(NDS)-0833, 2021). A site's number counts its element's sites in the structure's order.", "The isomer shift is against α-iron, at room temperature, from the density at the nucleus by a straight line that is fitted to the measured shifts of 37 sites.", "The remaining notes are on the crystal's structure and ground state.", "r²SCAN puts the magnetic metals Cr, Fe and Co too low in energy beside many of their compounds, so one that has been made can seem unstable, most of all where that element is among its competing phases."], "structure": {"cell": {"a": 2.977, "c": 12.161}, "sites": [["Ti", "2g", 0, 0, 0.1385], ["Ti", "2g", 0, 0, 0.3796], ["Mo", "1c", 0.5, 0.5, 0], ["Fe", "1d", 0.5, 0.5, 0.5], ["Fe", "2h", 0.5, 0.5, 0.2605]], "relaxed_in": "r²SCAN", "starting_structure": "a calculated one from the Alexandria database"}, "values": {"sites": {"Fe1": {"isomer_shift_mm_per_s": -0.25, "quadrupole_splitting_mm_per_s": -0.19, "Vzz_1e21_V_per_m2": -1.15, "asymmetry": 0, "Vzz_axis": "along c"}, "Fe2": {"isomer_shift_mm_per_s": -0.25, "quadrupole_splitting_mm_per_s": -0.27, "Vzz_1e21_V_per_m2": -1.63, "asymmetry": 0, "Vzz_axis": "along c"}}, "mean_isomer_shift_mm_per_s": -0.25}, "ground_state": {"method": "r²SCAN", "program": "dft", "energy_above_hull_meV_per_atom": 55, "magnetic_order": "none"}, "notes_on_the_results": {"notes": ["By Löwdin's projections, Fe1's d orbitals hold 6.99 electrons, and dxy + dx²−y² − (dxz + dyz)/2 − dz² is −0.02, with z along the axis of Vzz; Fe2's d orbitals hold 6.99 electrons, and dxy + dx²−y² − (dxz + dyz)/2 − dz² is −0.03, with z along the axis of Vzz. These counts move charge from anions to cations, so they compare only between sites with like neighbours, and to about 0.03 electron. A positive imbalance makes Vzz more positive, but uneven p orbitals, which aren't counted, often outweigh it."]}, "run_times": {"this_property": ["r²SCAN single point with electric field gradients (8 atoms, 3,920 k-points): 12 s on 16 vCPUs (AMD EPYC).", "r²SCAN single point with electric field gradients (8 atoms, 1,734 k-points): 28 s on 4 vCPUs (AMD EPYC).", "r²SCAN single point (8 atoms, 864 k-points): 16 s on 4 vCPUs (AMD EPYC).", "Together these used 6.1 vCPU-minutes."]}}